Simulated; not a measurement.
{"formula": "Ba2GeSb4S10", "space_group": "P4_2/mbc", "property": "point defect", "of": {"defect": "La on Ba's site"}, "method": {"name": "HSE06 supercell at one k-point, with the atoms held where r²SCAN+rVV10 left them after a search in PBEsol, and corrected for its size", "program": "VASP 6.6.1, with our DFT code for the band gap and the permittivities, and pydefect 0.10.1 for the correction"}, "notes": ["Charges from +1 to −1 were calculated, in a supercell of 68 atoms whose images lie 11.4 Å apart. There, at one mean-value k-point, away from Γ, VASP relaxed eleven defect structures with PBEsol, and then, with r²SCAN+rVV10, the best at each charge that the defect held. A relaxation stops, often at its first step in the second functional, once it is predicted to gain under 4 meV more in the first or 8 meV in the second, and that gain is counted. One that runs out of steps may have up to 50 meV left. The size correction (after Kumagai and Oba) uses a static permittivity of 18 to 26 by axis.", "Where La has a partly filled d or f shell, its levels are less sure, since its structures and spins come from semilocal functionals, and a hybrid too can misplace such a shell.", "This La has its usual valence at a charge of +1, so at −1 the last electrons may be trapped on the host's atoms beside it. Only the nearest neighbours are listed, so longer bonds may be left out.", "The remaining notes are on the crystal's structure and ground state.", "The gap in r²SCAN+rVV10 is typically 20 to 30% too narrow, by our tests."], "caution": "Some of these results are doubtful; see the notes after them.", "values": {"host_band_gap_eV": 1.85, "stable_charges": null, "transition_levels": [{"charges": "+1/-1", "above_valence_band_eV": null, "below_conduction_band_eV": null}]}, "structure": {"cell": {"a": 11.393, "c": 13.569}, "sites": [["Ba", "8g", 0.2334, 0.7334, 0.25], ["Ge", "4b", 0, 0, 0.25], ["Sb", "8h", 0.039, 0.845, 0], ["Sb", "8h", 0.1309, 0.4126, 0], ["S", "8h", 0.2306, 0.7437, 0], ["S", "16i", 0.0192, 0.1531, 0.3492], ["S", "16i", 0.021, 0.3185, 0.1335]], "relaxed_in": "r²SCAN+rVV10", "starting_structure": "a measured one from the Crystallography Open Database"}, "ground_state": {"method": "r²SCAN+rVV10", "program": "our DFT code", "energy_above_hull_meV_per_atom": 0, "magnetic_order": "none"}, "notes_on_the_results": {"notes": ["VASP then ran HSE06 on two of the defect's structures and on the perfect cell, with the atoms held. Those are the states that were stable in r²SCAN or might become so, with any other spin that lay lowest in PBEsol but that neither of the two could hold, and the hybrid hasn't tested any other charge. The valence-band top is the perfect cell's highest level, moved by r²SCAN's step from its k-point to the true top, and the gap of 1.9 eV is HSE06's by our DFT code. These values leave out spin–orbit coupling, which hardly changes the ground state's gap.", "As the Fermi level rises through the gap, the defect's charge seems to go from +1 to −1. (+1/−1) isn't settled: at a charge of 0, the search for a trapped electron found only one that has at most a quarter of its orbital on any one atom, and whose depth this method can't give. Such a carrier can still be a small polaron that one atom shares with its neighbours. By r²SCAN or r²SCAN+rVV10, with the self-interaction taken out, most that we examined had over two thirds of their orbital on seven atoms. Whatever that state's energy, the charges +1 and −1 cross 1.44 eV above the valence-band top and 0.41 eV below the conduction-band bottom, so the donor level is at least that deep. The charge of −1 may not be stable at all, since the state at a charge of 0 may lie lower.", "Counting from the valence-band top, the study from r²SCAN+rVV10's energies, in the same gap, has (+1/−1) unsettled at 1.41 eV.", "At a charge of +1, it has 10 S at 3.03 to 3.40 Å, where Ba had 10 S at 3.26 to 3.43 Å. At a charge of −1, it has 9 S at 2.97 to 3.50 Å, where Ba had 10 S at 3.26 to 3.43 Å (of which 1 S is now 3.68 Å away), and lies 0.3 Å off the site."], "on_the_method": {"known_error": "Twenty donors' levels were 0.13 eV from measured ones on average, but the eight deeper than 0.1 eV were 0.3 off and the worst 1.2."}}, "run_times": {"this_property": ["Our DFT code, r²SCAN single point, 2 runs (68 atoms): 13 s (8 k-points) and 27 s (36 k-points) on 16 vCPUs (AMD EPYC).", "Our DFT code, r²SCAN single point with band energies, 3 runs (68 atoms): from 19 s (8 k-points, bands at 3 k-points) to 44 s (8 k-points, bands at 21 k-points) on 16 vCPUs (AMD EPYC), summing to 94 s.", "Our DFT code, HSE06 single point (68 atoms, 2 k-points): 6.5 min on 32 vCPUs (AMD EPYC).", "Our DFT code, r²SCAN DFPT Γ-point phonons, permittivity and Born charges with their ground state (68 atoms, 3×3×3 k-mesh, further k-points of its own for the field's response): 12 min on 16 vCPUs (AMD EPYC).", "pydefect, finite-size charge corrections, 16 runs: 2 to 4 s each on 4 vCPUs, summing to 40 s.", "Its runs, timed or not, include those on the perfect crystal, and the semilocal search for the defect's structures."]}}